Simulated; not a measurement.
{"what": "The passage of one Ta atom through monolayer h-BN with a single B vacancy, at 6% biaxial tension.", "series": ["Metals through monolayer h-BN with a single B vacancy, at 6% biaxial tension (the metal changes)", "Ta through monolayer h-BN with a single B vacancy, under biaxial tension (the strain changes)"], "method": "Plane-wave PAW DFT in our DFT code, with a smooth cutoff about 510 eV, Gaussian smearing of 0.01 eV, a dipole correction and a search for lower electronic states at each minimum and top. Structures, and every value that names no other method, are from r²SCAN+rVV10 on Γ alone, at its own lattice constant. The values of HSE06+rVV10, rev-vdW-DF2, RPBE are single points at those structures, and not their own minima or saddles. HSE06's rVV10 has our DFT code's own fitted damping. RPBE has no dispersion. The periodic cell is neutral, with one guest, and the sheet free-standing, with no substrate, metal film or field. Energies are static, with no zero-point or thermal terms, and with collinear spin and no spin–orbit coupling.", "search": "The learned potential PET-MAD-S 1.6 proposed the structures: it dropped the atom on up to ten spots of each face (or of one, where they're alike) and put it at 16 random places in the sheet, all within 2.3 Å of the defect's middle, and relaxed 1 way through, of which 1 had its minima relaxed in DFT. The minima and tops given here were then relaxed in r²SCAN+rVV10, with every atom free and the cell fixed, the tops by a climbing elastic band. The atom was also dropped into the widest channel in r²SCAN+rVV10 itself. The path is the lowest over all those hops, which may be joined through copies by symmetry. Hops that looked far lower than the highest weren't climbed. No path was tried on which the atom stays behind in place of one of the sheet's, so a lower route may exist.", "lab_check": "The barriers are unchecked, as we found no measured one for a metal's passage through a known opening. Against related measurements, mostly on supported sheets or bulk crystals, r²SCAN+rVV10 missed two of our marks. Taking a top under the free atom's energy plus 0.3 eV as passable, it gave 4 of 5 reported outcomes (3 of them inferred with DFT's help), but not the only one that was blocked, Au at bilayer silica. For K on graphene it gave a binding 46% (0.46 eV) stronger, and a height just over 7% lower, than those on graphite, against marks of 25% and 7%. It met our marks on 6 bond lengths in graphene's holes (1.2% off on average; 4 are EXAFS fits of N-doped carbon powders) and on adatoms' sites and magnetism (5 of 6 right, but not Co's site).", "known_errors": "The search can miss a lower path or minimum. A second one, with other random starts and twice the effort, moved 5 of 58 random cases' barriers by over 0.1 eV: one down by 0.4 eV (53%), and four up by 8 to 14%. Another learned potential led DFT to a barrier over 0.1 eV lower in 2 of 27 (by 4 to 5%), and to such a deeper minimum in 1 of 28 (by 7% of its binding). Cells about twice as large moved 10 barriers by 0.05 eV on average (1.5% of their mean, but 45% of the smallest), and their binding energies by up to 7%, though the cases that depend most on the k-mesh weren't among them. In 4 cases VASP, on the same structures, differed by up to 0.02 eV in the barrier (at most 8%) and up to 0.13 eV in the binding energy (29% of that one).", "definitions": "A minimum counts if the guest has pulled none of the sheet's atoms from its place and lies within 3.1 Å of the defect's axis, or else only where no other was found. A landing is the lowest such one that an atom dropped from that side relaxed into, which can lie within the sheet, or at which the proposed paths stopped at over 0.5 Å from the middle on that side, if the way from there has the same top. A barrier is the path's top over that landing, so it leaves out the energy to get away again afterwards. The binding energy is the free atom's and the empty sheet's, less that of the deepest minimum that counts, which needn't lie on the path. A height is over the sheet's middle plane, as that lies about the atom. The solid metal is bcc Ta.", "empty_sheet": {"cell": "N36B35", "unstrained_lattice_constant_A": 2.499, "faces_are_alike": true, "widest_straight_channel_radius_to_the_nuclei_A": 1.88, "buckling_A": 0.0, "cell_moment_muB": {"r²SCAN+rVV10": 1.0, "HSE06+rVV10": 1.0, "rev-vdW-DF2": 1.0, "RPBE": 1.0}, "highest_filled_and_lowest_empty_level_from_the_upper_vacuum_eV": {"r²SCAN+rVV10": [-6.23, -4.73], "HSE06+rVV10": [-6.78, -4.36]}, "about": "This is the lowest form that was found from starts near the plain cut. One whose atoms have hopped to other sites could be lower.", "largest_move_as_the_opening_relaxed_A": 0.36}, "free_atom_moment_muB": {"r²SCAN+rVV10": 3.0, "HSE06+rVV10": 3.0, "rev-vdW-DF2": 3.0, "RPBE": 3.0}, "outcome": "In r²SCAN+rVV10 the opening holds the atom 11.3 eV more tightly than the perfect sheet does, so getting away costs more than passing.", "energies": {"barrier_from_above_eV": {"r²SCAN+rVV10": 0.03, "HSE06+rVV10": 0.01, "rev-vdW-DF2": 0.05, "RPBE": 0.08}, "binding_energy_eV": {"r²SCAN+rVV10": 12.65, "HSE06+rVV10": 12.87, "rev-vdW-DF2": 12.73, "RPBE": 11.45}, "top_over_the_free_atom_eV": {"r²SCAN+rVV10": -12.62, "HSE06+rVV10": -12.86, "rev-vdW-DF2": -12.69, "RPBE": -11.36}, "deepest_minimum_over_the_solid_metal_eV": {"r²SCAN+rVV10": -4.35}, "top_over_the_solid_metal_eV": {"r²SCAN+rVV10": -4.32}, "deepest_minimum_over_an_adatom_on_the_perfect_sheet_eV": {"r²SCAN+rVV10": -11.3, "HSE06+rVV10": -11.61, "rev-vdW-DF2": -11.53, "RPBE": -10.87}, "top_over_an_adatom_on_the_perfect_sheet_eV": {"r²SCAN+rVV10": -11.27, "HSE06+rVV10": -11.6, "rev-vdW-DF2": -11.48, "RPBE": -10.78}}, "agreement": {"barrier_from_above": "The 4 functionals span 0.07 eV, and agree on the sign.", "binding_energy": "The 4 functionals span 1.42 eV (11% of r²SCAN+rVV10's value), and agree on the sign.", "top_over_the_free_atom": "The 4 functionals span 1.50 eV (12% of r²SCAN+rVV10's value), and agree on the sign."}, "landing_from_above": {"height_A": 0.36, "nearest_neighbours_A": {"N": [1.91, 1.91, 1.91]}, "guest_hirshfeld_moment_muB": 0.0, "guest_bader_charge_e": 1.62, "largest_move_of_a_sheet_atom_A": 0.08, "cell_moment_muB": {"r²SCAN+rVV10": 0.0, "HSE06+rVV10": 0.0, "rev-vdW-DF2": 0.0, "RPBE": 0.0}, "highest_filled_and_lowest_empty_level_from_the_upper_vacuum_eV": {"r²SCAN+rVV10": [-3.56, -2.12], "HSE06+rVV10": [-3.89, -1.84]}}, "top_of_the_path": {"height_A": -0.0, "nearest_neighbours_A": {"N": [1.9, 1.9, 1.9]}, "guest_hirshfeld_moment_muB": 0.0, "guest_bader_charge_e": 1.62, "largest_move_of_a_sheet_atom_A": 0.09, "cell_moment_muB": {"r²SCAN+rVV10": 0.0, "HSE06+rVV10": 0.0, "rev-vdW-DF2": 0.0, "RPBE": 0.0}, "highest_filled_and_lowest_empty_level_from_the_upper_vacuum_eV": {"r²SCAN+rVV10": [-3.56, -2.07], "HSE06+rVV10": [-3.92, -1.8]}, "energy_of_bending_the_sheet_alone_eV": 0.55}, "path": {"about": "From above to below, in r²SCAN+rVV10. Energies count from the landing from above, and the images' include the smearing's entropy.", "steps": [{"minimum_eV": 0.0, "height_A": 0.36, "nearest_neighbours_A": {"N": [1.91, 1.91, 1.91]}}, {"hop": "climbed", "top_eV": 0.03, "images_height_A": [0.36, 0.23, -0.0, -0.21, -0.36], "images_eV": [0.0, 0.01, 0.03, 0.01, 0.0], "images_cell_moment_muB": [0, 0, 0, 0, 0]}, {"minimum_eV": 0.0, "height_A": -0.36, "nearest_neighbours_A": {"N": [1.91, 1.91, 1.91]}}], "crosses_this_far_from_the_axis_A": 0.0}, "structures": {"about": "Cartesian positions in Å, from r²SCAN+rVV10, of the guest and of 24 of the sheet's atoms about its way.", "cell": [[15.896, 0.0, 0.0], [-7.948, 13.767, 0.0], [0.0, 0.0, 14.0]], "empty": ["N 1.64 -0.95 0.00", "B -1.37 2.37 0.00", "N -0.01 1.89 0.00", "N -1.35 3.90 0.00", "B 1.37 -2.38 0.00", "N 2.70 -3.12 0.00", "B 2.74 0.00 0.00", "N 4.05 -0.78 0.00", "B 1.37 2.37 0.00", "N 2.67 1.54 0.00", "B 0.00 4.64 0.00", "N 1.35 3.89 0.00", "B 4.01 -2.32 0.00", "B 3.99 2.30 0.00", "N -4.04 -0.78 0.00", "B -4.01 -2.32 0.00", "N -2.70 -3.11 0.00", "B -2.73 0.00 0.00", "N -1.63 -0.94 0.00", "B -3.99 2.31 0.00", "N -2.67 1.54 0.00", "B 0.00 -4.61 0.00", "B -1.36 -2.37 0.00", "N 0.00 -3.09 0.00"], "landing_from_above": ["Ta 0.00 0.00 0.38", "N 1.63 -0.94 0.03", "B -1.37 2.45 0.01", "N 0.00 1.88 0.03", "N -1.36 3.93 0.00", "B 1.44 -2.41 0.01", "N 2.72 -3.15 0.00", "B 2.80 -0.04 0.01", "N 4.08 -0.78 0.00", "B 1.36 2.45 0.01", "N 2.68 1.54 0.00", "B 0.00 4.66 0.00", "N 1.36 3.93 0.00", "B 4.03 -2.33 0.00", "B 3.99 2.31 0.00", "N -4.08 -0.78 0.00", "B -4.03 -2.33 0.00", "N -2.72 -3.14 0.00", "B -2.80 -0.04 0.01", "N -1.62 -0.94 0.03", "B -3.99 2.31 0.00", "N -2.68 1.55 0.01", "B 0.00 -4.61 0.00", "B -1.44 -2.40 0.01", "N 0.00 -3.09 0.01"], "top_of_the_path": ["Ta 0.00 0.00 0.00", "N 1.65 -0.95 0.00", "B -1.37 2.46 0.00", "N 0.00 1.90 0.00", "N -1.37 3.93 0.00", "B 1.44 -2.41 0.00", "N 2.72 -3.15 0.00", "B 2.81 -0.04 0.00", "N 4.09 -0.78 0.00", "B 1.37 2.46 0.00", "N 2.68 1.55 0.00", "B 0.00 4.66 0.00", "N 1.37 3.93 0.00", "B 4.04 -2.33 0.00", "B 3.99 2.31 0.00", "N -4.09 -0.78 0.00", "B -4.04 -2.33 0.00", "N -2.72 -3.15 0.00", "B -2.81 -0.04 0.00", "N -1.65 -0.95 0.00", "B -3.99 2.31 0.00", "N -2.68 1.55 0.00", "B 0.00 -4.61 0.00", "B -1.44 -2.41 0.00", "N 0.00 -3.09 0.00"]}, "run_times": ["relaxation with r²SCAN+rVV10 in our DFT code (2 atoms): 4 s on 8 vCPUs (AMD EPYC).", "starting structures, relaxed by the learned potential PET-MAD-S 1.6 (71 atoms): 71 s on 4 vCPUs (AMD EPYC).", "r²SCAN+rVV10 relaxations in our DFT code, with searches for lower electronic states, 17 runs (71 to 72 atoms): 105 to 2,075 s each on 16 vCPUs (AMD EPYC, AMD EPYC 9755, Intel Xeon).", "a search for resting places and paths, by the learned potential PET-MAD-S 1.6 (72 atoms): 134 s on 8 vCPUs (AMD EPYC).", "r²SCAN+rVV10 climbing elastic band in our DFT code, with a search for lower electronic states at its top, 2 runs (72 atoms): 273 to 339 s each on 16 vCPUs (AMD EPYC 9755).", "single points in our DFT code, with searches for lower electronic states, by r²SCAN+rVV10, rev-vdW-DF2, RPBE, 4 runs (1 to 72 atoms): 75 to 919 s each on 16 vCPUs (AMD EPYC, AMD EPYC 9755).", "HSE06+rVV10 single point in our DFT code, started from r²SCAN+rVV10's, with searches for lower electronic states, 2 runs (72 atoms): 30 to 60 s each on one H100.", "single points in our DFT code, with searches for lower electronic states, by r²SCAN+rVV10 (71 atoms): 66 s on 16 vCPUs (AMD EPYC 9755).", "HSE06+rVV10 single point in our DFT code, started from r²SCAN+rVV10's, with searches for lower electronic states, 2 runs (1 to 71 atoms): 21 to 25 s each on one H200.", "r²SCAN+rVV10 relaxation of the solid metal in our DFT code (1 atoms): 22 s on 8 vCPUs (AMD EPYC)."]}